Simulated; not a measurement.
{"formula": "K4Pa3UO12", "space_group": "Im-3m", "property": "relaxed structure and formation energy", "method": {"name": "r²SCAN", "program": "dft", "known_error": "On compounds of Pa to Cm in our tests, with or without rVV10, it missed over 50 measured formation enthalpies by 0.07 to 0.08 eV per atom and 147 volumes by 2.2% on average. Its competing phases and elements may have used any of our builds. Put on one zero, their energies agreed within 0.13 meV per atom in nine of ten, but about one magnetic run in fifty ended in another state."}, "notes": ["A learned potential took the relaxation's first steps, and DFT finished it. No distortion of lower symmetry was looked for, except any that an order of spins or orbitals brings, so the crystal may be unstable against one.", "The values with spin–orbit coupling rest on a further run, with no atom moved and the spins started along c. All the others leave it out. With Pa to Cm we haven't tested the coupling's effect on the formation energy against measurement, and it can differ much between functionals and between programs.", "The hull is built from a list of measured and predicted phases of these elements, in the same method. Most of those were relaxed by a learned potential and then loosely by DFT, which in a few left the potential's cell as it was.", "In our tests the cohesive energies of Th to Cm missed by up to 1 eV per atom.", "A label such as O1 counts that element's sites, in the structure's order.", "The formation energy is relative to bcc K, tetragonal Pa, α-U and O₂ molecules.", "Our list of phases has no other structure of this formula, so none was compared.", "Few compounds of Pa have been made, so a missing competing phase is likelier than usual.", "A partly filled 5f shell has several states in r²SCAN, and a calculation can end in one that is up to 0.1 eV per atom above the lowest, with another gap and another ranking of the magnetic orders.", "The moments on uranium are the spins alone, without the orbital moment, which opposes the spin and is usually as large or larger. The real moments on uranium, and their order, may be quite different, or they may vanish.", "Protactinium and uranium have no stable isotopes, so this crystal is radioactive.", "With spin–orbit coupling a gap in r²SCAN is usually too narrow, so it needn't be nearer the real one than the gap without.", "r²SCAN can choose the wrong magnetic order, or give one to a crystal that really has none."], "caution": "Some of these results are doubtful; see the notes after them.", "structure": {"cell": {"a": 8.687}, "sites": [["K", "8c", 0.25, 0.25, 0.25], ["Pa", "6b", 0, 0.5, 0.5], ["U", "2a", 0, 0, 0], ["O", "12d", 0.25, 0, 0.5], ["O", "12e", 0.2486, 0, 0]], "relaxed_in": "r²SCAN", "before_relaxation": {"source": "a calculated one from the Alexandria database", "space_group": "Im-3m", "cell": {"a": 8.741}, "sites": [["K", "8c", 0.25, 0.25, 0.25], ["Pa", "6b", 0, 0.5, 0.5], ["U", "2a", 0, 0, 0], ["O", "12d", 0.25, 0, 0.5], ["O", "12e", 0.2485, 0, 0]]}}, "values": {"formation_energy_eV_per_atom": -3.325, "energy_above_hull_meV_per_atom": 1, "cohesive_energy_eV_per_atom": 6.43, "band_gap_eV": 1.78, "density_g_per_cm3": 6.48, "volume_Å3_per_atom": 16.39, "magnetic_order": "ferromagnetic", "kind_of_order_is_decided_in_this_method": false, "net_moment_μB_per_formula_unit": 1.0, "formation_energy_with_spin_orbit_eV_per_atom": -3.348, "band_gap_with_spin_orbit_eV": 1.47, "dimensions_of_bonding": 3, "is_polar": false, "nearest_neighbours_Å": {"U–O": 2.16, "Pa–O": 2.17, "K–O": 3.07}, "neighbours": {"K": "12 O at 3.07 Å [KO₁₂ cuboctahedron]", "Pa": "6 O (4 at 2.17 and 2 at 2.18 Å) [PaO₆ octahedron]", "U": "6 O at 2.16 Å [UO₆ octahedron]", "O1": "2 Pa at 2.17 Å (180° apart) and 4 K at 3.07 Å", "O2": "1 U at 2.16 Å, 1 Pa at 2.18 Å and 4 K at 3.07 Å"}, "shortest_distances_of_other_pairs_Å": {"K–Pa": 3.76, "K–U": 3.76}, "lowest_mixture_of_other_formulas": [{"formula": "KPaO3", "space_group": "Pm-3m", "share_of_atoms": 0.75, "formation_energy_eV_per_atom": -3.368, "structure_is_from": "the Materials Project"}, {"formula": "KUO3", "space_group": "Pm-3m", "share_of_atoms": 0.25, "formation_energy_eV_per_atom": -3.201, "structure_is_from": "the Materials Project"}], "energy_above_that_mixture_meV_per_atom": 1}, "notes_on_the_results": {"notes": ["Another state ties with parallel spins, which are shown by convention.", "Through its 6 O, Pa shares corners with 4 Pa (Pa–O–Pa 180°) and 2 U. Through its 6 O, U shares corners with 6 Pa. That count leaves out K.", "The magnetic order is undecided, since the lowest states are too close to rank with confidence. The spins lie 7.5 Å or more apart and hardly couple, so they would be paramagnetic at all but the lowest temperatures.", "Whether the band gap is direct is left open, since the calculated cell is nearly 4 copies of a smaller one, whose bands it folds together. r²SCAN puts the filled 5f levels of uranium too high and the empty ones too low, so the real gap may be much wider than r²SCAN's, as it was by 1.5 to 2 eV in our tests of three dioxides."]}, "run_times": {"relaxation_and_ground_state": ["The learned potential PET-OMat, first guess at the structure, which DFT may not use (20 atoms): 7 s on 4 vCPUs (Intel Xeon).", "r²SCAN single point, 6 runs: from 7 s (20 atoms, 3×3×3 k-mesh, light settings) to 25 s (40 atoms, 16 k-points, spin-polarised, light settings) on 4 vCPUs (AMD EPYC), summing to 84 s.", "r²SCAN single point, 3 runs (spin-polarised): from 11 s (20 atoms, 6×6×6 k-mesh) to 53 s (40 atoms, 108 k-points) on 16 vCPUs (AMD EPYC), summing to 84 s.", "r²SCAN relaxation (20 atoms, 3×3×3 k-mesh, spin-polarised, 5 steps): 43 s on 4 vCPUs (AMD EPYC).", "r²SCAN single point with band energies, 2 runs (20 atoms, 6×6×6 k-mesh, spin-polarised): 8 s (bands at 19 k-points) and 11 s (bands at 4 k-points) on 16 vCPUs (AMD EPYC).", "r²SCAN single point with band energies (20 atoms, 3×3×3 k-mesh, bands at 9 k-points, spin-polarised): 25 s on 4 vCPUs (Intel Xeon).", "r²SCAN+SOC single point with band energies, 2 runs (20 atoms, 3×3×3 k-mesh): 16 s (bands at 9 k-points) and 20 s (with a search for the band edges over many further k-points) on 16 vCPUs (AMD EPYC).", "Together these used 48 vCPU-minutes."]}}